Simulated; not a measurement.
{"formula": "Sr2Pd4Bi3", "space_group": "Cmce", "property": "optical response and colour of a metal", "method": {"name": "r²SCAN", "program": "dft", "known_error": "In our tests on 21 metals, its reflectance near 633 nm missed the measured one by 4 percentage points in the median, but by 19 to 28 in copper, TiN and AuAl₂, and in an earlier test by 38 in VN."}, "notes": ["The spectrum is that of independent particles, without local fields or spin–orbit coupling. The free electrons' damping isn't calculated, but taken as 0.1 eV. The transitions between bands are smeared by 0.1 eV, and their lifetimes, which would smooth peaks and dips, are left out.", "A reflectance is a flat surface's at normal incidence, and the colour is that of its mirror reflection in daylight. They and ε are means over polarisations. The film is free-standing and has that mean ε, and the sunlight is AM1.5G. The sphere is far smaller than the wavelength, and a value for a range is a mean over photon energy.", "The lowest plasmon is taken as the first energy at which ε₁ rises through zero with an ε₂ under 2, or under 5 if that zero is sharp. The strongest peak of energy loss can lie far higher. Over 8 eV ε₁ often grazes zero, so the plasmon can be many eV wide, and another zero could have counted. Its energy hasn't been tested against measurement."], "structure": {"cell": {"a": 6.582, "b": 17.105, "c": 7.602}, "sites": [["Sr", "8f", 0, 0.101, 0.414], ["Pd", "8e", 0.25, 0.4256, 0.25], ["Pd", "8f", 0, 0.1664, 0.0061], ["Bi", "4a", 0, 0, 0], ["Bi", "8e", 0.25, 0.259, 0.25]], "relaxed_in": "r²SCAN", "starting_structure": "a calculated one from the Alexandria database"}, "values": {"unscreened_plasma_energy_of_free_electrons_eV": 3.05, "least_unscreened_plasma_energy_over_polarisations_eV": 2.92, "polarisation_of_plasmon_and_onset": "none, as they are those of the mean ε", "lowest_plasmon_eV": 11.39, "interband_onset_eV": null, "reflectance_percent": {"450 nm": 44, "550 nm": 45, "633 nm": 52, "650 nm": 53}, "permittivity_at_633_nm": {"ε1": -2.9, "ε2": 13}, "interband_ε2": {"0.5 eV": 76, "0.75 eV": 42, "1 eV": 30, "1.25 eV": 20, "1.5 eV": 19, "2 eV": 12, "3 eV": 9.8, "5 eV": 7.9}, "plasmonic_quality_−ε1/ε2_at_633_nm": 0.23, "colour_CIELAB": {"L*": 74, "a*": 5, "b*": 3, "C*": 6}, "sunlight_absorbed_by_an_opaque_piece_percent": 44, "daylight_through_a_10_nm_film_percent": 37, "width_of_hyperbolic_range_eV": 0.0, "absorption_of_a_small_sphere_in_water_um2_per_um3": {"400 to 700 nm": 21, "700 to 1350 nm": 7.1}, "mean_interband_ε2_from_800_to_2500_nm": 34}, "ground_state": {"method": "r²SCAN", "program": "dft", "energy_above_hull_meV_per_atom": 45, "magnetic_order": "none"}, "notes_on_the_results": {"notes": ["The free electrons' plasma energy is 3.05 eV (3.1 along a, 2.9 along b and 3.1 along c). The mean ε₁ first rises through zero at 2.25 eV, but with an ε₂ of 11 that is too damped to count as a plasmon. The lowest zero that is sharp, or has little loss, is the plasmon at 11.39 eV.", "The mean ε₂ of the transitions between bands is already over 1 at 0.3 eV, the lowest energy that is looked at, so no onset is given. A clear window, in which it stays under 1 just above the plasmon, is looked for only where the plasmon lies under 5 eV.", "At 633 nm, by axis, ε is −7.4 + 14i along a, 2.4 + 13i along b and −3.8 + 12i along c. Depending on the polarisation, it reflects 61% along a, 44% along b and 53% along c, a contrast of 17 points.", "The absorption of a small sphere of it in water has no strong, clear peak between 0.5 and 5 eV, but rises to 59 μm² per μm³ by 5 eV. The sphere's plasmon needs ε₁ near −3.5 and a small ε₂.", "From 2.71 eV to 5.02 eV, ε₁ is negative for one polarisation and positive for another, and that is the widest of several such stretches. But to count as hyperbolic it has to be larger in size than ε₂ in both, and no such range is 0.05 eV wide. Within that stretch it comes nearest at 4.48 eV, where ε is −0.80 + 6.7i along a, 0.95 + 8.0i along b and 0.68 + 7.5i along c."]}, "run_times": {"this_property": ["r²SCAN single point with independent-particle optics (18 atoms, 160 k-points, 80-point k-mesh for the optics, 317 bands, k·p interpolation between the k-points): 2.7 min on 16 vCPUs (Intel Xeon)."]}}